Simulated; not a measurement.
{"formula": "C6H15N3OP2", "space_group": "P-3", "property": "electric field gradients and quadrupole couplings", "method": {"name": "r²SCAN+rVV10", "program": "dft", "known_error": "In our tests on 74 crystals, 83 quadrupole couplings of various elements lay typically 10% from the measured ones, and within 25% four times in five, though small ones can be far off."}, "notes": ["The gradients are for atoms at rest. Vzz is the tensor's principal value of largest size. A coupling is the size of eQVzz/h, for the isotope's tabulated quadrupole moment Q (Stone, IAEA, INDC(NDS)-0833, 2021). A site's number counts its element's sites in the structure's order.", "Our tests had no ²H, and no ¹⁴N in a molecule. Where water or a CH₃, NH₃ or NH₄ group turns, a measured coupling is an average, and can be far smaller.", "The remaining notes are on the crystal's structure and ground state.", "In a crystal of molecules, the gap in r²SCAN+rVV10 was typically 35 to 45% narrower than by G₀W₀ in our tests."], "values": {"sites": {"C1": {"Vzz_1e21_V_per_m2": 2.79, "asymmetry": 0.05}, "C2": {"Vzz_1e21_V_per_m2": 2.29, "asymmetry": 0.17}, "H1": {"Vzz_1e21_V_per_m2": 2.73, "asymmetry": 0.07, "isotope": "2H", "quadrupole_coupling_size_MHz": 0.189, "highest_NQR_line_MHz": 0.145}, "H2": {"Vzz_1e21_V_per_m2": 2.66, "asymmetry": 0.07, "isotope": "2H", "quadrupole_coupling_size_MHz": 0.184, "highest_NQR_line_MHz": 0.141}, "H3": {"Vzz_1e21_V_per_m2": 2.59, "asymmetry": 0.06, "isotope": "2H", "quadrupole_coupling_size_MHz": 0.179, "highest_NQR_line_MHz": 0.137}, "H4": {"Vzz_1e21_V_per_m2": 2.74, "asymmetry": 0.05, "isotope": "2H", "quadrupole_coupling_size_MHz": 0.189, "highest_NQR_line_MHz": 0.144}, "H5": {"Vzz_1e21_V_per_m2": 2.66, "asymmetry": 0.07, "isotope": "2H", "quadrupole_coupling_size_MHz": 0.184, "highest_NQR_line_MHz": 0.141}, "P1": {"Vzz_1e21_V_per_m2": -1.27, "asymmetry": 0.0}, "P2": {"Vzz_1e21_V_per_m2": -15.4, "asymmetry": 0.0}, "O": {"Vzz_1e21_V_per_m2": 7.88, "asymmetry": 0.0, "isotope": "17O", "quadrupole_coupling_size_MHz": 4.88, "highest_NQR_line_MHz": 1.46}, "N": {"Vzz_1e21_V_per_m2": -11.3, "asymmetry": 0.33, "Vzz_axis": "at 80° to its shortest bond (to C)", "isotope": "14N", "quadrupole_coupling_size_MHz": 5.61, "highest_NQR_line_MHz": 4.66}}}, "structure": {"cell": {"a": 7.188, "c": 10.437}, "sites": [["C", "6g", 0.0369, 0.327, 0.1604], ["C", "6g", 0.2068, 0.8022, 0.6528], ["H", "6g", 0.0381, 0.356, 0.0576], ["H", "6g", 0.0489, 0.739, 0.6074], ["H", "6g", 0.0244, 0.3266, 0.6337], ["H", "6g", 0.0897, 0.2099, 0.1749], ["H", "6g", 0.1539, 0.4778, 0.2065], ["P", "2d", "1/3", "2/3", 0.5752], ["P", "2d", "1/3", "2/3", 0.8651], ["O", "2d", "1/3", "2/3", 0.432], ["N", "6g", 0.1801, 0.7546, 0.7905]], "relaxed_in": "r²SCAN+rVV10", "starting_structure": "a measured one from the Crystallography Open Database"}, "ground_state": {"method": "r²SCAN+rVV10", "program": "dft", "energy_above_hull_meV_per_atom": 193, "magnetic_order": "none"}, "notes_on_the_results": {"notes": ["By Löwdin's projections, N's p orbital along the axis of Vzz holds 1.74 electrons, and the two across it 1.19 each on average. These counts move charge from anions to cations, so they compare only between sites with like neighbours, and to about 0.03 electron. In our tests such counts followed large changes of a gradient, but not always those of about 10%.", "The remaining notes are on the crystal's structure and ground state.", "Its volume ends 7% smaller than in the measured structure from which it began. The calculation leaves out thermal and zero-point expansion."]}, "run_times": {"this_property": ["r²SCAN+rVV10 single point with electric field gradients (54 atoms, 81 k-points): 10 s on 16 vCPUs (AMD EPYC).", "r²SCAN+rVV10 single point (54 atoms, 81 k-points): 12 s on 16 vCPUs (AMD EPYC).", "Together these used 5.9 vCPU-minutes."]}}